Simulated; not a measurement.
{"formula": "C18H9Cl3FeI2", "space_group": "P-1", "property": "orbital make-up of the electronic states", "method": {"name": "r²SCAN+rVV10, with Löwdin's projections of the states", "program": "our DFT code", "known_error": "In our tests on 61 crystals, our DFT code and VASP agreed within 0.05 eV on a centre and 1 point on a share nine times in ten, but another choice of orbitals often changes a share by 10 to 60% of itself, and typically moves a centre by 0.1 eV, or by 0.3 for an early metal's d and 0.7 for a metal's p."}, "notes": ["Our DFT code projects the states on free atoms' orbitals, made orthogonal by Löwdin's method, and our own script averages over energy, so counts and shares are approximate.", "A shell's centre is the mean energy of the middle 80% of its filled states, over all its element's atoms, and its marks are the means around their 10% and 90% points. Its count includes its share of the bonds, so a formally empty shell has one too.", "Energies are from the valence-band top, and states are counted down to −12 eV, or −17 for C 2p, I 5p and Cl 3p. A shell may have gaps between its marks, so its centre is a mean and needn't be a level. Weight in a distant band can pull a mark far out, and the centre too.", "The shares of the highest filled and the lowest empty state are means over any states that are degenerate with them. Those within 0.3 eV can differ, since a flatter band nearby can outweigh that state.", "The rest of the states lies in shells that aren't named, such as most elements' outer s, or in no orbital, as between the atoms. Most metals' empty p shells aren't projected on, so their neighbours' counts and shares take in part of that weight.", "These states are calculated without spin–orbit coupling, which would split I 5p.", "The remaining notes are on the crystal's structure and ground state.", "In a crystal of molecules, the gap in r²SCAN+rVV10 was typically 35 to 45% narrower than by G₀W₀ in our tests."], "structure": {"cell": {"a": 7.33, "b": 10.158, "c": 13.622, "alpha": 69.16, "beta": 74.84, "gamma": 72.03}, "sites": [["Fe", "2i", 0.0549, 0.2254, 0.2573], ["C", "2i", 0.0293, 0.5876, 0.8584], ["C", "2i", 0.0815, 0.5648, 0.7565], ["C", "2i", 0.1193, 0.6957, 0.8553], ["C", "2i", 0.1474, 0.0101, 0.3304], ["C", "2i", 0.168, 0.0932, 0.3902], ["C", "2i", 0.2085, 0.658, 0.6897], ["C", "2i", 0.2281, 0.7408, 0.7515], ["C", "2i", 0.2604, 0.0511, 0.2267], ["C", "2i", 0.2921, 0.1863, 0.3236], ["C", "2i", 0.291, 0.6714, 0.5824], ["C", "2i", 0.3228, 0.1982, 0.7732], ["C", "2i", 0.35, 0.16, 0.2224], ["C", "2i", 0.3671, 0.682, 0.4903], ["C", "2i", 0.3878, 0.6466, 0.3186], ["C", "2i", 0.3892, 0.2529, 0.8348], ["C", "2i", 0.4014, 0.2228, 0.6653], ["C", "2i", 0.4516, 0.7001, 0.3828], ["C", "2i", 0.4672, 0.6681, 0.211], ["H", "2i", 0.0666, 0.4648, 0.0743], ["H", "2i", 0.0346, 0.4919, 0.7324], ["H", "2i", 0.0595, 0.9319, 0.357], ["H", "2i", 0.0937, 0.0918, 0.4701], ["H", "2i", 0.1048, 0.7378, 0.9203], ["H", "2i", 0.2751, 0.0074, 0.1626], ["H", "2i", 0.3095, 0.8233, 0.7223], ["H", "2i", 0.3311, 0.2656, 0.3449], ["H", "2i", 0.4418, 0.215, 0.1539], ["I", "2i", 0.1139, 0.0766, 0.8435], ["I", "2i", 0.3806, 0.5792, 0.1192], ["Cl", "2i", 0.2064, 0.555, 0.3783], ["Cl", "2i", 0.2936, 0.2229, 0.968], ["Cl", "2i", 0.3289, 0.1551, 0.5868]], "relaxed_in": "r²SCAN+rVV10", "starting_structure": "a measured one from the Crystallography Open Database"}, "values": {"filled_shells": {"Fe 3d": {"electrons_per_atom": 6.7, "centre_eV": -0.59, "lower_mark_eV": -3.7, "upper_mark_eV": 0.0}, "C 2p": {"electrons_per_atom": 3.0, "centre_eV": null, "lower_mark_eV": null, "upper_mark_eV": -1.8}, "H 1s": {"electrons_per_atom": 0.7, "centre_eV": -7.01, "lower_mark_eV": -9.5, "upper_mark_eV": -4.8}, "I 5p": {"electrons_per_atom": 4.9, "centre_eV": -2.79, "lower_mark_eV": -5.8, "upper_mark_eV": -1.4}, "Cl 3p": {"electrons_per_atom": 5.0, "centre_eV": -4.52, "lower_mark_eV": -7.8, "upper_mark_eV": -2.5}}, "shares_within_0.3_eV_of_the_valence_band_top_percent": {"Fe 3d": 79, "C 2p": 20, "the rest": 1}, "shares_within_0.3_eV_of_the_conduction_band_bottom_percent": {"C 2p": 44, "I 5p": 23, "Cl 3p": 9, "Fe 3d": 5, "the rest": 19}, "shares_of_the_highest_filled_state_percent": {"Fe 3d": 77, "C 2p": 21, "Cl 3p": 1, "the rest": 1}, "shares_of_the_lowest_empty_state_percent": {"I 5p": 35, "C 2p": 26, "Cl 3p": 12, "Fe 3d": 1, "the rest": 26}}, "ground_state": {"method": "r²SCAN+rVV10", "program": "our DFT code", "energy_above_hull_meV_per_atom": 361, "magnetic_order": "none"}, "notes_on_the_results": {"notes": ["Part of C 2p lies far down, among the s bands, which pull its lower mark down to −12.5 eV, and can pull its centre too, which comes out at −6.12 eV, so neither is given as a value."]}, "run_times": {"this_property": ["Our DFT code, r²SCAN+rVV10 single point with density of states (66 atoms, 36 k-points, 240-point k-mesh for the density of states): 6.2 min on 16 vCPUs (Intel Xeon)."]}}